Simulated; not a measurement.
{"formula": "Sr3CrN4", "space_group": "Pnma", "property": "effective masses", "method": {"name": "r²SCAN without spin–orbit coupling or phonons, as the bare bands' conductivity masses, averaged over each edge's carriers at 300 K", "program": "The DFT code and BoltzTraP2 26.3.1", "known_error": "We have no test on the edges of a gap that may lie between d levels, whose masses depend strongly on the functional."}, "notes": ["A carrier's mass is the harmonic mean over directions.", "The distance to the next band is the least at one k-point, among the states within 0.1 eV of the edge.", "Coordinates of k are in the reciprocal axes of the conventional cell.", "The remaining notes are on the crystal's structure and ground state.", "The gap in r²SCAN is typically 20 to 30% too narrow, by our tests."], "caution": "The crystal's structure or ground state is in some doubt; see the notes after the results.", "structure": {"cell": {"a": 7.412, "b": 8.874, "c": 7.617}, "sites": [["Sr", "4c", 0.1513, 0.25, 0.0693], ["Sr", "8d", 0.0518, 0.5441, 0.2818], ["Cr", "4c", 0.2171, 0.25, 0.5127], ["N", "4c", 0.0014, 0.25, 0.4264], ["N", "4c", 0.2013, 0.25, 0.7425], ["N", "8d", 0.1709, 0.5866, 0.9513]], "relaxed_in": "r²SCAN", "starting_structure": "a calculated one from the Alexandria database"}, "values": {"electron_mass_mₑ": 1.7, "electron_masses_by_direction_mₑ": {"along a": 1.3, "along b": 1.9, "along c": 2.0}, "electron_density_of_states_mass_mₑ": 1.6, "effective_density_of_conduction_states_at_300_K_per_cm3": 5.3e+19, "conduction_bottom_at": "Γ", "distance_to_the_next_conduction_band_eV": 0.16, "hole_mass_mₑ": 2.2, "hole_masses_by_direction_mₑ": {"along a": 1.5, "along b": 1.6, "along c": 13}, "hole_density_of_states_mass_mₑ": 3.8, "effective_density_of_valence_states_at_300_K_per_cm3": 1.8e+20, "valence_top_at": "near k = (0, 0, 0.24)", "distance_to_the_next_valence_band_eV": 0.0}, "ground_state": {"method": "r²SCAN", "program": "dft", "energy_above_hull_meV_per_atom": 38, "magnetic_order": "none"}, "notes_on_the_results": {"notes": ["The valence band comes within 0.02 eV of its top at Γ too.", "The remaining notes are on the crystal's structure and ground state.", "The crystal lies 38 meV per atom above another structure of this formula, a measured one (COD 8100364) in space group Pbca."]}, "run_times": {"this_property": ["r²SCAN single point with band energies, 5 runs (32 atoms, 3×3×3 k-mesh): from 21 s (bands at 30 k-points) to 97 s (bands at 320 k-points) on 16 vCPUs (Intel Xeon), summing to 5.4 min.", "r²SCAN single point with band energies (32 atoms, 3×3×3 k-mesh, bands at 1 k-point): 25 s on 4 vCPUs (Intel Xeon).", "BoltzTraP2, band interpolation and Boltzmann transport (32 atoms, 12 bands, 311 irreducible k-points): 6 s on 4 vCPUs (AMD EPYC).", "Together these used 89 vCPU-minutes."]}}